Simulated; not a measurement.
{"formula": "Zn3(VO)2(PO4)4", "space_group": "Fmm2", "property": "band gap under pressure", "method": {"name": "r²SCAN, from cells of slightly less and more volume with the shape and atoms relaxed, at 0 K", "program": "dft", "known_error": "In our tests of r²SCAN on nine mostly stiff crystals without moments, the gap's dE/d ln V was on average 1.0 eV from the measured one and its dE/dP 7 meV per GPa, though a soft crystal's error per GPa can be many times that."}, "notes": ["The remaining notes are on the crystal's structure and ground state.", "The gap in r²SCAN is typically 20 to 30% too narrow, by our tests."], "caution": "Some of these results are doubtful; see the notes after them.", "structure": {"cell": {"a": 12.156, "b": 12.318, "c": 9.282}, "sites": [["Zn", "4a", 0, 0, 0], ["Zn", "8c", 0, 0.1189, 0.3936], ["V", "8b", 0.25, 0.25, 0.2121], ["P", "8c", 0, 0.1889, 0.7411], ["P", "8d", 0.1954, 0, 0.2383], ["O", "8b", 0.25, 0.25, 0.0437], ["O", "8c", 0, 0.1161, 0.8673], ["O", "8c", 0, 0.1416, 0.5935], ["O", "8d", 0.1109, 0, 0.3637], ["O", "8d", 0.1398, 0, 0.0939], ["O", "16e", 0.0985, 0.2274, 0.2623], ["O", "16e", 0.2318, 0.1027, 0.7586]], "relaxed_in": "r²SCAN", "starting_structure": "a calculated one from the Materials Project"}, "values": {"gap_slope_with_pressure_meV_per_GPa": -2.7, "gap_slope_with_log_volume_eV": 0.13, "least_direct_gap_slope_with_log_volume_eV": 0.03, "hydrostatic_bulk_modulus_GPa": 48.5}, "ground_state": {"method": "r²SCAN", "program": "dft", "energy_above_hull_meV_per_atom": 48, "band_gap_eV": 1.73, "magnetic_order": "none"}, "notes_on_the_results": {"notes": ["With 2% less and more volume (steps of 0.02 in ln V), and the shape and atoms relaxed, the pressure changes by +0.92 and −1.02 GPa, which is a bulk modulus of 48.5 GPa. Each 1% of volume changes a by 0.19%, b by 0.15% and c by 0.66%.", "The r²SCAN gap changes by −1 meV when squeezed and by +4 meV when stretched, so dE/d ln V is 0.13 eV and dE/dP is −2.7 meV per GPa. The two sides differ, so that slope is rough.", "The least direct gap changes by +1 meV when squeezed and by +2 meV when stretched, so its dE/d ln V is 0.03 eV and its dE/dP is −0.7 meV per GPa. The two sides differ, so that slope is rough.", "Its elastic constants didn't settle whether the structure is mechanically stable, and these results are for it with its symmetry kept.", "A slope of under 1 eV in the volume is within the method's error, so even its sign is unsure.", "The remaining notes are on the crystal's structure and ground state.", "The crystal's relaxation began in space group Cm with 27 atoms in the primitive cell, and ended within 0.03 Å of the higher symmetry of space group Fmm2."]}, "run_times": {"this_property": ["r²SCAN relaxation in a fixed cell, 9 runs (27 atoms, 108 k-points): from 28 s (1 step) to 88 s (6 steps) on 16 vCPUs, summing to 9.4 min.", "r²SCAN single point with band energies, 3 runs (27 atoms, 3×3×3 k-mesh, bands at 48 k-points): 23 to 25 s each on 16 vCPUs (Intel Xeon), summing to 71 s.", "Together these used 2.8 vCPU-hours."]}}